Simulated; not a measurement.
{"formula": "Cu2MnSnS4", "space_group": "I-42m", "property": "core-level shift in X-ray photoemission", "of": {"line": "Sn 3d", "reference": "white tin, in space group 141"}, "method": {"name": "r²SCAN without spin–orbit coupling, with a core electron taken out of one atom in a supercell of 48 atoms, and the valence electrons relaxed (ΔSCF). Our own script subtracts the reference crystal's result", "program": "VASP 6.6.1, with our DFT code and pydefect 0.10.1 for a charged supercell's images", "known_error": "Our only tests on magnets were ten lines of Fe, Co, Ni, NiO, Co₃Sn₂S₂, CuBi₂O₄ and VN (to which r²SCAN gives moments), of which divalent Cu's lay 1.5 eV below the measured one, and the others from 0.7 below to 0.4 above, while in ionic oxides without moments most lines were about 1 eV too high."}, "notes": ["The hole leaves the supercell charged. The screening part includes a correction of +0.19 eV for its periodic images, with the electrons' permittivity of 10.6 to 11.8 that our DFT code gives in PBEsol+U.", "Counted from the valence band's top, as the known error's measurements of such crystals are too, a shift tells as much of that top as of the atom's charge. Counted from the Fermi level, as most spectra are, the line would lie higher by up to that top's real distance from the conduction band. The top is r²SCAN's, whose error differs between kinds of state, so a small shift between two crystals with unlike tops may be the functional's.", "A positive shift is a higher binding energy than the reference's. The initial-state part is from the level's depth in the ground state, and the screening part is positive where the hole is screened less well than in the reference. Satellites, vibrations and surfaces are left out.", "The level's depth is from the crystal's own cell, and the screening part from two runs of the supercell with the same settings, with the hole and without. There the hole's atom is a species of its own, and the others may have softer PAW files.", "The reference was calculated at its measured structure.", "The remaining notes are on the crystal's structure and ground state.", "r²SCAN can choose the wrong magnetic order, or give one to a crystal that really has none."], "caution": "The crystal's structure or ground state is in some doubt; see the notes after the results.", "structure": {"cell": {"a": 5.485, "c": 10.806}, "sites": [["Cu", "4d", 0, 0.5, 0.25], ["Mn", "2a", 0, 0, 0], ["Sn", "2b", 0, 0, 0.5], ["S", "8i", 0.2482, 0.2482, 0.1349]], "relaxed_in": "r²SCAN", "starting_structure": "a calculated one from the Materials Project"}, "values": {"binding_energy_from_the_valence_band_top_eV": 486.28, "binding_energy_shift_eV": 1.38, "initial_state_part_eV": 0.75, "screening_part_eV": 0.63, "counted_from": "the valence band's top", "reference_counted_from": "the Fermi level"}, "ground_state": {"method": "r²SCAN", "program": "our DFT code", "energy_above_hull_meV_per_atom": 8, "magnetic_order": "antiferromagnetic"}, "notes_on_the_results": {"notes": ["The spins were started in the crystal's antiferromagnetic order. The reference, white tin, is calculated with no moments allowed, so any shift includes what the moments themselves do.", "The remaining notes are on the crystal's structure and ground state.", "Without a U, the gap in r²SCAN of a compound with moments on an open d shell can be several times too narrow."]}, "run_times": {"this_property": ["Our DFT code, PBEsol+U DFPT permittivity and Born charges with their ground state (16 atoms, 120 k-points, 240-point k-mesh for the density and further k-points of its own for the field's response, spin-polarised): 3.8 min on 32 vCPUs (AMD EPYC).", "pydefect, image-charge correction: 2 s on 4 vCPUs (Intel Xeon).", "Its runs, timed or not, include those on its reference."]}}